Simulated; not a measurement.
{"step": "hfac* → CF3C(O)CC(CF3)O* + H*", "abbreviations": {"hfac": "hexafluoroacetylacetonate, C5HO2F6"}, "face": "η₂-CuAl(001)", "about": "Part of a network of reactions for the thermal atomic layer deposition of CuAl on itself. The slab was cut from the crystal at rev-vdW-DF2's lattice (a = 12.064, b = 4.085, c = 6.914 Å), and is 11.3 Å thick, with its lowest 70% of atoms held and Al and Cu outermost. That cell is monoclinic, with β = 124.9°. In rev-vdW-DF2 it had the lowest surface energy of 43 endings of 6 low-index faces that aren't polar, each in its smallest cell, at chemical potentials midway between those of the film's equilibria with its two neighbouring solids. In rev-vdW-DF2's tests of this slab with Cl, CO and an adatom, a finer k-mesh than the energies' moved an energy of adsorption by up to 0.02 eV (1.6%), a wider cell (where the site was the same) by 0.01 eV (1.1%), and more held layers by 0.05 eV (3.6%), where the percentages are of those energies' mean size. The film is taken to be this form of the crystal, though it may grow in another, or be amorphous.", "method": "Plane-wave PAW DFT in our DFT code. rev-vdW-DF2 made the structures and vibrations, from starts that learned potentials proposed, and r²SCAN+rVV10, optB88-vdW and RPBE are single points on those structures. optB88-vdW is close kin to rev-vdW-DF2, so their agreement shows little, and RPBE has no dispersion, so it binds large fragments too weakly. A star marks what is adsorbed. Each fragment is alone in its cell on a clean face, where a film that grows is crowded and rough. Energies are electronic, with no zero-point energy unless they say so. The slab is Al72Cu66, with its lowest 96 atoms held, in a cell of 1.48 nm² by 30 Å, with a dipole correction. Its k-mesh is 2×2 shifted for structures and 3×3 shifted for energies, which are extrapolated from a Gaussian smearing of 0.2 eV. Each energy had a search for lower electronic states. rev-vdW-DF2's also tested for a magnet, and the other methods have spin only where it found one. Wavenumbers are with the slab held still, so by the reduced mass the stretch of a bond to one of its atoms is too low, by up to about half where that atom is much the lighter. Reactants and products are each at their lowest found, and apart, from runs that aren't among those timed here. Atoms count as bonded within 1.22 times the sum of their covalent radii plus 0.1 Å, and hollows of different stacking aren't told apart.", "search": "The learned potential PET-MAD began 18 scans and 40 guesses with the bonds half made, and refined the lowest, which it also tried at 24 other places. Another learned potential climbed from 32 copies of the lowest tops. DFT tried 3 of the lowest paths, and a lower one may exist. Moves between sites and conformers are taken to be faster than the step. One calculator jumped between all these structures, which is the likely cause of any warning on its trajectory's energy.", "known_errors": ["Against 15 barriers of small molecules on Ru, Rh, Ir and NiAl, derived from measurements (three are those of functionals that match molecular beams, one of them RPBE), the mean absolute error was 0.41 eV (46% of the mean size) in rev-vdW-DF2, 0.50 (55%) in r²SCAN+rVV10, 0.35 (39%) in optB88-vdW and 0.16 (18%) in RPBE. On average rev-vdW-DF2 put the 7 from the gas 0.56 eV (77%) too low, the 5 splittings on the surface 0.29 eV (31%) too low and the 3 recombinations 0.28 eV (22%) too high. In rev-vdW-DF2, 29 differences between them of over 0.2 eV (0.87 on average) were 58% off, and 86% had the right sign. So rev-vdW-DF2 missed our pass mark (0.2 eV and 25%, with differences under 50% off and 85% right in sign). RPBE met it. Trends between faces are barely tested. No measured case had a halogen, a precursor or a large ligand, or was on Mo or a silicide.", "A random 162 steps were searched again on PET-MAD alone, about three times as hard and from another seed. In rev-vdW-DF2 its top was over 0.1 eV lower (about 14% of a typical barrier) in 24, and that much higher in 11. Only 10 of the lower ones were converged saddles that lead to the products, and those were at most 0.5 eV lower.", "As a test of the program alone, VASP made r²SCAN+rVV10 single points on the same structures for 1099 steps of smaller fragments without spin. Its barriers differed from our DFT code's by a mean 0.004 eV (0.6% of their mean size), and by at most 0.03."], "outcome": "The top is a saddle that was converged on DFT's forces, with a negative curvature along its mode. DFT relaxations from its two sides gave the structures before and after it. Those could stop at 0.05 eV/Å, so either may be a shelf and no true minimum.", "top_above_the_reactants_eV": {"rev-vdW-DF2": 1.77, "r²SCAN+rVV10": 1.81, "optB88-vdW": 1.91, "RPBE": 1.67, "range": "0.24 eV, 13% of their mean size (0.14 eV without RPBE)"}, "reaction_energy_eV": {"rev-vdW-DF2": 0.68, "r²SCAN+rVV10": 0.75, "optB88-vdW": 0.67, "RPBE": 0.55, "range": "0.20 eV, 30% of their mean size (0.08 eV without RPBE)", "signs": "agree"}, "rates": {"about": "By transition-state theory, at kT/h over the highest in free energy of the top and the two sides, with no tunnelling, diffusion or count of equivalent paths. Where two fragments meet, a constant is per site, and is to be multiplied by both coverages. The adsorbate's atoms vibrate harmonically on a rigid slab, with imaginary modes and those under 50 cm⁻¹ raised to that, which understates the entropy of what is loosely bound.", "°C": [200, 300, 400], "forward": {"rev-vdW-DF2_zero_point_change_to_the_top_eV": -0.2, "rev-vdW-DF2_prefactor_over_the_top_at_300_°C_per_s": "2.4e+13", "log10_rate_constant_per_s": {"rev-vdW-DF2": [-3.5, -0.4, 1.7], "r²SCAN+rVV10": [-3.9, -0.8, 1.4], "optB88-vdW": [-5.0, -1.7, 0.6], "RPBE": [-2.4, 0.5, 2.5], "range": [2.6, 2.2, 1.9], "range_without_RPBE": [1.5, 1.3, 1.1]}}, "backward": {"rev-vdW-DF2_zero_point_change_to_the_top_eV": -0.08, "rev-vdW-DF2_prefactor_over_the_top_at_300_°C_per_s": "7.3e+12", "log10_rate_constant_per_s": {"rev-vdW-DF2": [2.0, 4.0, 5.3], "r²SCAN+rVV10": [2.3, 4.2, 5.5], "optB88-vdW": [0.4, 2.6, 4.2], "RPBE": [1.7, 3.7, 5.1], "range": [1.9, 1.6, 1.3], "range_without_RPBE": [1.9, 1.6, 1.3]}}}, "in_rev-vdW-DF2": {"apart": {"hfac*": "O to 1 Al (×2); C to 1 Al", "H*": "H to 1 Al", "CF3C(O)CC(CF3)O*": "O to 1 Al (×2); C to 1 Al"}, "along_the_path": {"before": {"eV_against_the_top_on_the_structures_mesh": -0.74, "parting_C3–H4_Å": 1.1, "bonded": "O to 1 Al (×2); C to 1 Al"}, "top": {"eV_against_the_top_on_the_structures_mesh": 0.0, "parting_C3–H4_Å": 1.56, "bonded": "O to 1 Al (×2); C to 1 Al"}, "after": {"eV_against_the_top_on_the_structures_mesh": -0.79, "parting_C3–H4_Å": 2.93, "bonded": "O to 1 Al (×2); C to 1 Al; H to 1 Al and 1 Cu"}}, "at_the_top": {"bonds_to_the_slab_Å": {"O1–Al(s)": [1.82], "C3–Al(s)": [2.24], "O6–Al(s)": [1.88]}, "own_bonds_Å": {"O1–C2": 1.31, "C2–C3": 1.38, "C3–C5": 1.41, "C5–O6": 1.29, "C5–C7": 1.53, "C7–F8": 1.36, "C7–F9": 1.35, "C7–F10": 1.35, "C2–C11": 1.52, "C11–F12": 1.35, "C11–F13": 1.35, "C11–F14": 1.36}, "bader_charge_e": -2.01, "bader_charges_e": {"O1": -1.32, "C2": 0.72, "C3": -0.49, "C5": 0.74, "O6": -1.28, "C7": 1.76, "F8": -0.64, "F9": -0.61, "F10": -0.63, "C11": 1.75, "F12": -0.63, "F13": -0.62, "F14": -0.62}, "work_function_eV": {"clean": 4.1, "with_it": 4.74}, "largest_move_of_a_slab_atom_Å": 0.41, "wavenumbers_cm-1": "1170i 22 29 46 54 59 90 98 128 146 161 205 239 270 294 310 376 461 467 480 491 496 520 573 591 639 668 689 732 738 835 988 1035 1059 1077 1118 1132 1158 1237 1270 1372 1539", "structure_Å": "O1 0.00 0.00 1.83; C2 -0.62 0.93 2.51; C3 -1.38 1.90 1.89; H4 -0.33 2.34 0.83; C5 -1.96 3.10 2.36; O6 -1.65 4.23 1.81; C7 -3.09 3.19 3.39; F8 -4.19 3.82 2.87; F9 -2.70 3.91 4.46; F10 -3.48 1.97 3.80; C11 -0.13 1.01 3.95; F12 -0.65 2.07 4.62; F13 -0.45 -0.11 4.63; F14 1.22 1.15 3.99; Al(s) 0.70 0.23 0.17; Al(s) -2.69 1.35 0.16; Al(s) -0.66 4.34 0.22"}}, "notes": ["Whatever has over nine atoms other than H is in a wider cell than the rest. Each energy is taken against its own cell's clean slab."], "run_times": ["a search for a fragment's poses with the learned potential PET-MAD (152 atoms): 1,578 s on 16 vCPUs (AMD EPYC).", "a search for a step's saddles with the learned potential PET-MAD (152 atoms): 4,961 s on 16 vCPUs (Intel Xeon).", "rev-vdW-DF2 search for a saddle and its ends in our DFT code, with the learned potential PET-MAD choosing the steps, 2 runs (152 atoms): 1,745 to 5,093 s each on 16 vCPUs (AMD EPYC, Intel Xeon).", "rev-vdW-DF2 relaxation of a slab in our DFT code (138 atoms): 83 s on 16 vCPUs (AMD EPYC).", "rev-vdW-DF2 single point on a slab in our DFT code, with a search for lower electronic states, 3 runs (138 to 152 atoms): 58 to 1,399 s each on 16 vCPUs (AMD EPYC, Intel Xeon).", "r²SCAN+rVV10 single point on a slab in our DFT code, with a search for lower electronic states, 2 runs (138 to 152 atoms): 311 to 486 s each on 16 vCPUs (AMD EPYC).", "optB88-vdW single point on a slab in our DFT code, with a search for lower electronic states, 2 runs (138 to 152 atoms): 238 to 249 s each on 16 vCPUs (Intel Xeon).", "RPBE single point on a slab in our DFT code, with a search for lower electronic states, 2 runs (138 to 152 atoms): 166 to 295 s each on 16 vCPUs (Intel Xeon).", "searches for saddles and their ends with a learned potential, and not DFT (152 atoms): 33 s on one shared H100.", "rev-vdW-DF2 force constants of an adsorbate by finite differences in our DFT code, 3 runs (152 atoms): 1,348 to 2,151 s each on 16 vCPUs (Intel Xeon)."]}